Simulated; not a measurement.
{"formula": "MnCr2Se4", "space_group": "Fd-3m", "property": "dielectric response", "method": {"name": "r²SCAN finite displacements for the vibrations and the Born charges, by forces and Berry phases, and HSE06 perturbation theory for the electronic permittivity, at 0 K, in its magnetic order", "program": "dft", "known_error": "In our tests of this method on magnetic insulators in which HSE06 gave a value, most of them with a U, the electronic permittivity was typically 5% from the measured one (12 crystals, whose mean errors reached 10%), and the static one typically 7% (15, many measured at room temperature, whose mean errors reached 21%)."}, "notes": ["Perturbation theory here doesn't take r²SCAN with spin, so the electronic permittivity is HSE06's, on the same structure.", "The indices and the reflectance, at normal incidence, hold well below the gap and above the vibrations, and the polarisability is by Clausius and Mossotti's relation.", "Tensors have x along a and y in the plane of a and b, and a Born tensor is that of the atom at its site's listed position, with a row for each direction of the field.", "The listed frequencies are harmonic, at Γ and transverse, with each degenerate set given once. Stability away from Γ wasn't calculated.", "The remaining notes are on the crystal's structure and ground state.", "r²SCAN can choose the wrong magnetic order, or give one to a crystal that really has none."], "caution": "Some of these results are doubtful; see the notes after them.", "structure": {"origin_choice": 2, "cell": {"a": 10.66}, "sites": [["Mn", "8a", 0.125, 0.125, 0.125], ["Cr", "16d", 0.5, 0.5, 0.5], ["Se", "32e", 0.2608, 0.2608, 0.2608]], "relaxed_in": "r²SCAN", "starting_structure": "a calculated one from the Alexandria database"}, "values": {"static_permittivity": 10.8, "electronic_permittivity": 8.77, "ionic_permittivity": 2.0, "refractive_index": 2.96, "principal_refractive_indices": [2.962, 2.962, 2.962], "birefringence": 0.0, "reflectance_below_the_gap": 0.245, "electronic_polarisability_Å3_per_formula_unit": 26.1, "static_permittivity_tensor": [[10.8, 0, 0], [0, 10.8, 0], [0, 0, 10.8]], "electronic_permittivity_tensor": [[8.77, 0, 0], [0, 8.77, 0], [0, 0, 8.77]], "born_charges_e": [{"site": "Mn", "mean": 2.01}, {"site": "Cr", "mean": 1.98, "tensor": [[1.98, 0.62, 0.62], [0.62, 1.98, 0.62], [0.62, 0.62, 1.98]]}, {"site": "Se", "mean": -1.49, "tensor": [[-1.49, -0.07, -0.07], [-0.07, -1.49, -0.07], [-0.07, -0.07, -1.49]]}], "infrared_active_frequencies_cm-1": [101, 217, 258, 281], "permittivity_that_each_adds": [0.21, 0.2, 1.44, 0.15], "other_optical_frequencies_cm-1": [92, 111, 138, 145, 146, 170, 203, 217, 232, 233, 239, 288], "highest_polar_longitudinal_frequency_cm-1": 288}, "ground_state": {"method": "r²SCAN", "program": "dft", "energy_above_hull_meV_per_atom": 0, "magnetic_order": "ferromagnetic"}, "notes_on_the_results": {"notes": ["Of the 2.00 that the ions add to the mean permittivity, 1.44 comes from the vibration at 258 cm⁻¹ (kinetic energy 75% Cr and 22% Se), 0.21 from that at 101 cm⁻¹ (56% Se, 30% Mn and 14% Cr) and 0.20 from that at 217 cm⁻¹ (55% Mn, 34% Se and 11% Cr). The polar vibrations' mean frequency, weighted by what each adds and taken over inverse squares, is 203 cm⁻¹.", "The lowest optical vibration's kinetic energy is 74% Se and 26% Cr, and the highest one's 95% Cr.", "Where the gap without exact exchange is narrow or closed, as it is here, HSE06's electronic permittivity can be far off.", "The structure's symmetry forbids piezoelectricity.", "For comparison, the crystal was relaxed again and calculated wholly in PBEsol, with a U of 2.8 eV on Cr and 3.9 eV on Mn. Its volume there is 0.1% smaller. Its gap on the k-mesh is then 0.19 eV. That gives a mean electronic permittivity of 11.73 and a static one of 13.2, with the lowest vibration at 84 cm⁻¹. That relaxation, and any run in PBEsol with phonons or Berry phases, count in this record's times, but not in its values.", "The remaining notes are on the crystal's structure and ground state.", "The gap depends on the magnetic order: on the k-points of the final runs in r²SCAN, an order with opposed spins at +12.5 meV per Mn or Cr atom has a gap about 0.5 eV wider than the given order's.", "Without a U, the gap in r²SCAN of a compound with moments on an open d shell can be several times too narrow."]}, "run_times": {"this_property": ["r²SCAN finite-difference Γ-point phonons with their ground state (14 atoms, 4×4×4 k-mesh, spin-polarised): 48 s on 16 vCPUs (AMD EPYC).", "r²SCAN single point with Berry-phase polarisation (14 atoms, 5×5×5 k-mesh, spin-polarised): 48 s on 4 vCPUs (Intel Xeon).", "r²SCAN single point with Berry-phase polarisation, 4 runs (14 atoms, 5×5×5 k-mesh, spin-polarised): 15 to 28 s each on 16 vCPUs (AMD EPYC), summing to 94 s.", "HSE06 single point (14 atoms, 3×3×3 k-mesh, spin-polarised): 20 s on 16 vCPUs (AMD EPYC).", "HSE06 DFPT permittivity and Born charges with their ground state (14 atoms, 3×3×3 k-mesh, further k-points of its own for the field's response, spin-polarised): 9.6 min on 32 vCPUs (Intel Xeon).", "PBEsol+U single point, 14 runs (14 atoms, spin-polarised): from 9 s (16 k-points, light settings) to 32 s (3×3×3 k-mesh) on 4 vCPUs (Intel Xeon), summing to 4.3 min.", "PBEsol+U search for the lowest filling of the orbitals, 2 runs (14 atoms, 2×2×2 k-mesh, spin-polarised, light settings): 13 to 20 s each on 4 vCPUs (Intel Xeon).", "PBEsol+U relaxation (14 atoms, 4×4×4 k-mesh, spin-polarised, 3 steps): 28 s on 4 vCPUs (Intel Xeon).", "PBEsol+U single point with band energies, 3 runs (14 atoms, 5×5×5 k-mesh, spin-polarised): from 25 s (bands at 6 k-points) to 48 s (bands at 33 k-points) on 4 vCPUs (Intel Xeon), summing to 1.9 min.", "PBEsol+U DFPT Γ-point phonons, permittivity and Born charges with their ground state (14 atoms, 5×5×5 k-mesh, further k-points of its own for the field's response, spin-polarised): 84 s on 16 vCPUs (AMD EPYC).", "Together these used 6.7 vCPU-hours."]}}